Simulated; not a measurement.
{"formula": "Sc4SnCBi", "space_group": "Cmcm", "property": "plasma frequency and Fermi velocity", "method": {"name": "r²SCAN", "program": "The DFT code and BoltzTraP2 26.3.1", "known_error": "In our tests on 28 metals, its plasma frequencies missed the measured ones by 13% in the median and were mostly too high, most of all in the magnets Fe and FeSn, at 1.7 and 2.6 times the measured."}, "notes": ["BoltzTraP2 interpolated the bands from 342 irreducible k-points. The sums over the Fermi surface are at 300 K, without spin–orbit coupling. The plasma frequency is Drude's, unscreened. All electrons are taken to have one mean free path λ, which isn't calculated. Correlations that make electrons heavier are left out."], "structure": {"cell": {"a": 6.339, "b": 14.974, "c": 6.341}, "sites": [["Sc", "4c", 0, 0.0962, 0.25], ["Sc", "4c", 0, 0.3997, 0.25], ["Sc", "8d", 0.25, 0.25, 0], ["Sn", "4c", 0, 0.8938, 0.25], ["C", "4c", 0, 0.249, 0.25], ["Bi", "4c", 0, 0.6025, 0.25]], "relaxed_in": "r²SCAN", "starting_structure": "a calculated one from the Alexandria database"}, "values": {"plasma_frequency_eV": 2.11, "rms_fermi_velocity_1e5_m_per_s": 2.24, "resistivity_times_mean_free_path_1e-16_ohm_m2": 27.1, "lowest_plasma_frequency_eV": 2.05, "highest_plasma_frequency_eV": 2.17, "resistivity_times_mean_free_path_along_best_axis_1e-16_ohm_m2": 26.9, "resistivity_times_mean_free_path_along_worst_axis_1e-16_ohm_m2": 27.3}, "ground_state": {"method": "r²SCAN", "program": "dft", "energy_above_hull_meV_per_atom": 35, "magnetic_order": "none"}, "notes_on_the_results": {"notes": ["The plasma frequency is 2.17 eV along c, 2.12 along a and 2.05 along b, with a root mean square of 2.11. On their own k-mesh, these sums have 0.73 states per eV and atom at the Fermi level.", "The resistivity times λ is 26.9 × 10⁻¹⁶ Ω m² along c, 27.0 along b and 27.3 along a, with a harmonic mean of 27.1."]}, "run_times": {"this_property": ["r²SCAN single point with band energies, 5 runs (14 atoms, 144 k-points): from 13 s (bands at 62 k-points) to 29 s (bands at 320 k-points) on 16 vCPUs (AMD EPYC), summing to 1.8 min.", "BoltzTraP2, band interpolation and Boltzmann transport, 3 runs (14 atoms, 7 bands): from 3 s (62 irreducible k-points) to 4 s (342 irreducible k-points) on 4 vCPUs (AMD EPYC), summing to 10 s.", "Together these used 30 vCPU-minutes."]}}